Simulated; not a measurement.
{"formula": "Ag8Ge", "space_group": "I4/mmm", "property": "Bader charges", "method": {"name": "r²SCAN, with Bader's analysis of the density", "program": "our DFT code", "known_error": "In our tests on over 100 crystals, our DFT code's and VASP's mean charges of an element differed by 0.01 e in the median, and by about 0.3 e at most, in perchlorates, where our DFT code's match a calculation with all the electrons."}, "notes": ["A Bader charge is not an oxidation state: in a salt it's usually smaller, and in an alloy it also counts how the atoms share the space.", "Our own script averages the atoms' charges, and gives any maximum of the density on a bond between two like atoms of a non-metal or metalloid to those atoms.", "Electrons between the atoms, as in an electride, count as an atom's unless the density has a maximum there."], "values": {"mean_charges_e": {"Ag": 0.0, "Ge": 0.0}, "mean_basin_volumes_Å3": {"Ag": 17.2, "Ge": 17.8}}, "structure": {"cell": {"a": 8.732, "c": 4.085}, "sites": [["Ag", "8h", 0.3338, 0.3338, 0], ["Ag", "8i", 0.3334, 0, 0], ["Ge", "2a", 0, 0, 0]], "relaxed_in": "r²SCAN", "starting_structure": "a calculated one from the Alexandria database"}, "ground_state": {"method": "r²SCAN", "program": "our DFT code", "energy_above_hull_meV_per_atom": 63, "magnetic_order": "none"}, "run_times": {"this_property": ["Our DFT code, r²SCAN single point with Bader charges (9 atoms, 648 k-points): 22 s on 4 vCPUs (Intel Xeon)."]}}